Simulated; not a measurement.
{"formula": "MnCu6Zn", "space_group": "C2/m", "property": "electric field gradients and quadrupole couplings", "method": {"name": "r²SCAN", "program": "dft", "known_error": "In our tests on 74 crystals, none a known magnet or with a U, 83 quadrupole couplings lay typically 10% from the measured ones, but small ones can be far off, and in four salts with nearly degenerate d orbitals Fe's Mössbauer splittings were mostly 1.6 to 3 times too large."}, "notes": ["The gradients are for atoms at rest. Vzz is the tensor's principal value of largest size. A coupling is the size of eQVzz/h, for the isotope's tabulated quadrupole moment Q (Stone, IAEA, INDC(NDS)-0833, 2021). A site's number counts its element's sites in the structure's order.", "The gradients are those of the magnetic state, whose order, uneven filling of the orbitals or slight distortion can give a site a gradient or an asymmetry that the structure's symmetry forbids. Where it makes a site's atoms differ, the largest is given. An NQR line leaves out the hyperfine field of that order, which would split it.", "The remaining notes are on the crystal's structure and ground state.", "r²SCAN can give a metal moments that are too large, or that the real one lacks, and can choose the wrong order."], "caution": "Some of these results are doubtful; see the notes after them.", "values": {"sites": {"Mn": {"Vzz_1e21_V_per_m2": -0.64, "asymmetry": 0.73, "isotope": "55Mn", "quadrupole_coupling_size_MHz": 5.12, "highest_NQR_line_MHz": 1.42}, "Cu1": {"Vzz_1e21_V_per_m2": 0.54, "asymmetry": 0.55, "Vzz_axis": "at 26° to its shortest bond (to Cu)", "isotope": "63Cu", "quadrupole_coupling_size_MHz": 2.85, "highest_NQR_line_MHz": 1.5}, "Cu2": {"Vzz_1e21_V_per_m2": 0.24, "asymmetry": 0.14, "Vzz_axis": "along its bonds to Cu and Zn", "isotope": "63Cu", "quadrupole_coupling_size_MHz": 1.28, "highest_NQR_line_MHz": 0.644}, "Cu3": {"Vzz_1e21_V_per_m2": -1.26, "asymmetry": 0.35, "Vzz_axis": "at 53° to its shortest bond (to Cu)", "isotope": "63Cu", "quadrupole_coupling_size_MHz": 6.72, "highest_NQR_line_MHz": 3.43}, "Zn": {"Vzz_1e21_V_per_m2": 0.72, "asymmetry": 0.12, "isotope": "67Zn", "quadrupole_coupling_size_MHz": 2.13, "highest_NQR_line_MHz": 0.639}}}, "structure": {"cell": {"a": 8.165, "b": 3.638, "c": 7.268, "beta": 116.55}, "sites": [["Mn", "2a", 0, 0, 0], ["Cu", "4i", 0.2505, 0, 0.3768], ["Cu", "4i", 0.2505, 0, 0.8739], ["Cu", "4i", 0.4991, 0, 0.2521], ["Zn", "2c", 0, 0, 0.5]], "relaxed_in": "r²SCAN", "starting_structure": "a calculated one from the Alexandria database"}, "ground_state": {"method": "r²SCAN", "program": "dft", "energy_above_hull_meV_per_atom": 9, "magnetic_order": "antiferromagnetic"}, "notes_on_the_results": {"notes": ["At Cu1, a coarser mesh of k-points changes the gradient by 22%.", "At Cu2, a coarser mesh of k-points changes the gradient by 20%.", "At Cu3, a coarser mesh of k-points changes the gradient by 5%.", "By Löwdin's projections, Cu1's d orbitals hold 9.80 electrons, and dxy + dx²−y² − (dxz + dyz)/2 − dz² is +0.01, with z along the axis of Vzz; Cu2's d orbitals hold 9.78 electrons, and dxy + dx²−y² − (dxz + dyz)/2 − dz² is −0.01, with z along the axis of Vzz; Cu3's d orbitals hold 9.79 electrons, and dxy + dx²−y² − (dxz + dyz)/2 − dz² is −0.01, with z along the axis of Vzz. These counts move charge from anions to cations, so they compare only between sites with like neighbours, and to about 0.03 electron. A positive imbalance makes Vzz more positive, but uneven p orbitals, which aren't counted, often outweigh it.", "At Mn and Zn, a coarser mesh of k-points may change the gradient by up to a quarter, or by 0.04 × 10²¹ V/m² where it is small."]}, "run_times": {"this_property": ["r²SCAN single point with electric field gradients, 2 runs (16 atoms, spin-polarised): 83 s (480 k-points) and 3.2 min (1,152 k-points) on 16 vCPUs (AMD EPYC).", "r²SCAN single point (16 atoms, 480 k-points, spin-polarised): 65 s on 16 vCPUs (AMD EPYC).", "Together these used 90 vCPU-minutes."]}}